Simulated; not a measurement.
{"fragment": "Ir(EtCp)(chd)", "formula": "IrC13H17", "covered_by": "NH*, 9 in the cell, or 5.6 a nm²", "abbreviations": {"EtCp": "ethylcyclopentadienyl, C7H9", "chd": "1,3-cyclohexadiene, C6H8"}, "face": "Ir(111)", "about": "Part of a network of reactions for the thermal atomic layer deposition of Ir on itself. The slab was cut from the crystal at rev-vdW-DF2's lattice (a = 3.859 Å), and is 11.1 Å thick, with its lowest 67% of atoms held. In rev-vdW-DF2's tests of this slab with Cl, CO and an adatom, a finer k-mesh than the energies' moved an energy of adsorption by up to 0.02 eV (1.0%), a wider cell (where the site was the same) by 0.05 eV (2.3%), and more held layers by 0.06 eV (2.9%), where the percentages are of those energies' mean size.", "method": "Plane-wave PAW DFT in our DFT code. rev-vdW-DF2 made the structures and vibrations, from starts that learned potentials proposed, and r²SCAN+rVV10, optB88-vdW and RPBE are single points on those structures. optB88-vdW is close kin to rev-vdW-DF2, so their agreement shows little. RPBE has no dispersion, so it binds large fragments too weakly, to the slab and to each other. A star marks what is adsorbed. Energies are electronic, with no zero-point energy unless they say so. PET-MAD ran with D3 dispersion. The slab is Ir150, with its lowest 100 atoms held, in a cell of 1.61 nm² by 32.5 Å, with a dipole correction. Its k-mesh is 2×2 shifted for structures and 3×3 shifted for energies, which are extrapolated from a Gaussian smearing of 0.2 eV. Each energy had a search for lower electronic states. rev-vdW-DF2's also tested for a magnet, and the other methods have spin only where it found one. In a bond or a structure the slab's atoms are marked (s) and the layer's (l), and z is from the slab's highest atom under the layer alone. Atoms count as bonded within 1.22 times the sum of their covalent radii plus 0.1 Å, and hollows of different stacking aren't told apart. Wavenumbers are with the slab held still, so by the reduced mass the stretch of a bond to one of its atoms is too low, by up to about half where that atom is much the lighter. The layer is held still too, so the stretch of a heavy atom's bond to one of its light atoms can be several times too low. The layer's copies are spectators, and whatever the equation names is added to them. Every structure has that same count, which stay whole on the slab but are arranged anew, and its energy is taken against the layer alone, as its own search arranged it, which needn't be the lowest way. What is added can squeeze the spectators into the rest of a small cell, which can cost more than on a wide face at this coverage. Only a metal atom that is added, bare or in a complex, may bond to spectators, and not if one of its ligands is their like. Any other bond to one counts as another species, and so as another step. Whether such a layer would form, or last at a process's temperature, isn't tested here.", "the_layer_alone_in_rev-vdW-DF2": {"copies_by_their_bonds": {"N to 3 Ir": 9}}, "known_errors": ["Against 9 binding energies of H, O and small molecules on Ru, Rh and Ir, derived from measurements, the mean absolute error was 0.33 eV (29% of the mean size) in rev-vdW-DF2, 0.49 (43%) in r²SCAN+rVV10, 0.33 (29%) in optB88-vdW and 0.29 (25%) in RPBE. In rev-vdW-DF2, all of them were too strong. RPBE's error is mostly that of NH₃ and two alkanes, which it binds too weakly or not at all. In rev-vdW-DF2, 7 differences between them of over 0.2 eV (0.61 on average) were 25% off, and 100% had the right sign. So rev-vdW-DF2 missed our pass mark (0.2 eV and 25%, with differences under 50% off and 85% right in sign). Trends between faces are barely tested. No measured case had a halogen, a precursor or a large ligand, or was on Mo or a compound.", "In all 26 whole reactions that were checked against tabulated enthalpies (of metal halides, carbonyls and RuO₄), all four methods put the way from the gaseous precursor to the film too far uphill, by a mean 1.6 to 1.9 eV a molecule (47% to 57% of the mean size). Their spread doesn't show this error, and how it's shared among the steps is unknown.", "That check is of clean faces. Among spectators only two values were checked, water's binding among O on Ru and CO's barrier to burning among O on Rh (with 0.44 of a layer, against the measured 0.5), and the mean absolute error was 0.18 eV (20% of the mean size) in rev-vdW-DF2, 0.33 (37%) in r²SCAN+rVV10, 0.18 (21%) in optB88-vdW and 0.27 (30%) in RPBE. These are too few for a pass.", "A lower arrangement may exist. A fragment that is no step's reactant has seldom had such a start.", "Of 161 random states and tops on covered faces, a search twice as long from another seed found one lower by over 0.1 eV for 29 (18%), by 1.12 eV at most, and only a higher one for 25. It found one for 1 of the 2 that had none.", "In 14 random cases with no spin in the narrower cells, VASP's r²SCAN+rVV10 gave the saddles' heights over their two ends within 0.008 eV of this program's on average (1.0% of their mean size), and 0.04 eV at worst."], "search": "The learned potential PET-MAD relaxed 56 starts, and then 32 changes to the lowest. The starts brought the free molecule down onto the layer or into a hole in it, or took its poses from the clean face, so a lower form may lie behind a barrier. Another learned potential relaxed the lowest again. DFT relaxed 4 of the proposed structures. The given state is from one that was taken from the path of a step.", "reaction": "Ir(EtCp)(chd)(g) → Ir(EtCp)(chd)*", "its_energy_eV": {"covered": {"r²SCAN+rVV10": -1.04, "optB88-vdW": -1.01, "signs": "differ, but only by RPBE's"}, "clean": {"rev-vdW-DF2": -1.29, "r²SCAN+rVV10": -1.71, "optB88-vdW": -1.39, "RPBE": 0.55}}, "rise_from_the_clean_face_eV": {"r²SCAN+rVV10": 0.67, "optB88-vdW": 0.38, "RPBE": -0.05, "signs": "differ, but only by RPBE's"}, "in_rev-vdW-DF2": {"bonded": "no bond to the slab", "bonded_on_the_clean_face": "C to 1 Ir", "bonds_to_the_slab_Å": "none, and the nearest contact is 2.56 Å", "own_bonds_Å": {"C2–C6": 1.53, "Ir1–C9": 2.28, "C6–C9": 1.5, "Ir1–C10": 2.27, "C9–C10": 1.43, "Ir1–C12": 2.21, "C10–C12": 1.43, "Ir1–C14": 2.2, "C12–C14": 1.44, "Ir1–C16": 2.21, "C9–C16": 1.44, "C14–C16": 1.43, "Ir1–C18": 2.13, "Ir1–C20": 2.12, "C18–C20": 1.44, "Ir1–C22": 2.15, "C20–C22": 1.45, "C22–C24": 1.52, "C24–C27": 1.54, "Ir1–C30": 2.14, "C18–C30": 1.44, "C27–C30": 1.52}, "bader_charge_e": -0.05, "bader_charges_e": {"Ir1": 0.49, "C2": 0.02, "C6": 0.08, "C9": -0.08, "C10": -0.09, "C12": -0.11, "C14": -0.11, "C16": -0.11, "C18": -0.12, "C20": -0.11, "C22": -0.09, "C24": 0.05, "C27": 0.05, "C30": -0.07}, "work_function_eV": {"the_layer_alone": 3.64, "with_it": 3.69}, "wavenumbers_cm-1": "18 25 34 36 44 50 62 94 101 115 133 159 215 240 269 311 335 366 398 412 426 455 515 558 582 594 626 632 774 783 784 787 812 819 839 845 848 859 867 873 892 921 965 984 995 1005 1013 1026 1036 1040 1045 1059 1087 1119 1165 1191 1216 1223 1239 1250 1288 1300 1304 1339 1347 1362 1373 1381 1391 1395 1419 1426 1435 1437 1452 1460 2848 2869 2906 2926 2933 2941 2956 2979 2991 3003 3011 3013 3066 3127 3133 3145 3158", "to_the_nearest_spectators_Å": ["H21–H(l) 2.37", "H29–H(l) 2.42", "H31–H(l) 2.52"], "structure_Å": "Ir1 0.00 0.00 5.03; C2 0.33 3.69 3.97; H3 0.09 2.89 3.25; H4 0.81 4.51 3.42; H5 -0.62 4.08 4.39; C6 1.23 3.16 5.08; H7 1.47 3.98 5.79; H8 2.20 2.85 4.66; C9 0.67 2.01 5.86; C10 -0.70 1.79 6.24; H11 -1.54 2.42 5.97; C12 -0.77 0.59 7.01; H13 -1.67 0.17 7.46; C14 0.56 0.06 7.16; H15 0.85 -0.82 7.73; C16 1.43 0.93 6.42; H17 2.51 0.81 6.31; C18 0.04 -0.17 2.91; H19 0.09 0.73 2.27; C20 -1.21 -0.66 3.41; H21 -2.16 -0.21 3.15; C22 -1.04 -1.76 4.34; H23 -1.93 -2.04 4.91; C24 -0.11 -2.91 3.98; H25 0.02 -3.56 4.85; H26 -0.59 -3.53 3.19; C27 1.24 -2.36 3.49; H28 2.06 -2.68 4.15; H29 1.48 -2.73 2.47; C30 1.19 -0.84 3.46; H31 2.16 -0.37 3.26; H(l) -2.93 1.80 2.16; H(l) 1.26 -5.11 2.16; H(l) 2.61 1.84 2.13"}, "notes": ["Ir(EtCp)(chd)* is bound differently on the clean face (C to 1 Ir), so the two faces' values are of unlike states."], "run_times": ["a search for a fragment's layers with the learned potential PET-MAD (200 atoms): 5,851 s on 16 vCPUs (AMD EPYC).", "anneals by molecular dynamics, and relaxations with a learned potential, and not DFT (168 atoms): 184 s on one shared H100.", "relaxations with a learned potential, and not DFT, 2 runs (168 to 199 atoms): 2 s each on one shared H100.", "rev-vdW-DF2 relaxation of a slab in our DFT code, 9 runs (168 to 199 atoms): 226 to 1,527 s each on 16 vCPUs (AMD EPYC, Intel Xeon).", "a run of our DFT code that needed more memory, 4 runs (168 to 199 atoms): 299 to 414 s each on 16 vCPUs (AMD EPYC, Intel Xeon).", "rev-vdW-DF2 single point on a slab in our DFT code, with a search for lower electronic states, 4 runs (168 to 199 atoms): 880 to 1,170 s each on 32 vCPUs (AMD EPYC).", "a search for a fragment's poses with the learned potential PET-MAD (181 atoms): 1,815 s on 16 vCPUs (AMD EPYC).", "a search for a fragment's poses among spectators with the learned potential PET-MAD (199 atoms): 1,048 s on 16 vCPUs (Intel Xeon).", "r²SCAN+rVV10 single point on a slab in our DFT code, with a search for lower electronic states, 3 runs (168 to 199 atoms): 865 to 941 s each on 16 vCPUs (AMD EPYC).", "optB88-vdW single point on a slab in our DFT code, with a search for lower electronic states, 3 runs (168 to 199 atoms): 227 to 313 s each on 16 vCPUs (AMD EPYC, Intel Xeon).", "RPBE single point on a slab in our DFT code, with a search for lower electronic states, 3 runs (168 to 199 atoms): 285 to 576 s each on 16 vCPUs (AMD EPYC, Intel Xeon).", "rev-vdW-DF2 single point on a slab in our DFT code, with a search for lower electronic states, 2 runs (168 atoms): 99 to 105 s each on 16 vCPUs (AMD EPYC).", "rev-vdW-DF2 force constants of an adsorbate by finite differences in our DFT code, 6 runs (199 atoms): 2,101 to 4,635 s each on 16 vCPUs (AMD EPYC, Intel Xeon)."]}